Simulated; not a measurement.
{"material": "Be(0001) on K-ended KMgF₃(001) (cubic perovskite structure)", "family": "metal films on oxides and halides", "design": {"metal": "Be(0001)", "substrate": "KMgF3(001):K"}, "interface": "Be(0001) on K-ended KMgF₃(001) (cubic perovskite structure)", "metal_structure": "hcp", "model": "A clean film on a clean face, at 0 K. It is strained to a common cell with at least six of its atoms to a layer, and never to a smaller one or a multiple of that, even where the two lattices match, so it usually meets the face at many different sites. The work of adhesion is the work to part them, or twice the metal's surface energy if that is less. The contact angle follows from it by the Young–Dupré equation.", "method": "r²SCAN+rVV10 with PAW, in the DFT code. The learned potential PET-MAD searched for the face's reconstruction and the film's placing, and DFT relaxed the lowest that it found, with the ceramic's lower half held and the film's outer layers rigid. There is no dipole correction. The metal's surface energy is for the film's own strain, by r²SCAN+rVV10, with its own PAW datasets and a smooth cutoff centred on 300 eV. The crystal was strained in the plane as the film is, and its planes' spacing was relaxed. A slab of eight such planes, with one cell in the plane and so no room to reconstruct, was relaxed along its normal, and counted from that crystal. Left free, its planes had moved sideways by under 0.5 Å. With no strain that method gives 2.01 J/m², against 1.99 at 450 eV in the DFT code. Each material's crystal and the ceramic's surface energy were calculated once beforehand, and aren't among this design's timed runs. The crystals are from the DFT code, and a surface energy whose method isn't given above is from the DFT code.", "check_against_measurements": {"summary": "The work of adhesion was compared with published wetting, mostly read at second hand (Harding 1970, Ogino 1973, Li 1992, Gladkikh 2015, and others). Nearly all is of liquid drops, whose works were divided by 0.78, the median ratio of the liquids' measured tensions to the calculated surface energies. On 46 pairs, changes were 0.73 J/m² off, against 0.84 for predicting none, but changes of substrate alone were no better than predicting none, and Fe, Co and Ni on silica came out about 1 J/m² too low. So the least change is supported only for a change of metal. A single contact angle, fitted to all pairs, does better, at 0.60. Pairs that reacted in the laboratory were left out, though some are allowed here, such as Ti on MgO. The angle was not scored, and the height and the barrier are unchecked. Three pairs that were found later, on Y₂O₃ and BaTiO₃, were missed by 0.4 to 0.6 J/m², and leave those figures nearly as they are. Only 16 of the listed crystals were compared, so the rest are unchecked, as are films of Sb, Bi and compounds.", "properties": {"work of adhesion": {"bar": "missed, with an error in a change of 0.73 J/m² where at most 0.45 was allowed, and 73% of signs right where 80% were needed", "least_change_taken_as_resolved": "0.8 J/m²"}}, "failed": {"a work of adhesion's change between two substrates": "an error in a change of 0.68 J/m², against a bar of 0.45 and 0.60 for predicting no change"}}, "warnings": ["This face's ending names its highest atoms, or an ionic crystal's highest cation, which needn't make up its whole outer plane."], "caution": "Some of these results are doubtful; see the notes after them.", "work_of_adhesion_J_per_m2": 0.24, "work_to_part_J_per_m2": 0.24, "work_to_part_before_sides_relax_J_per_m2": 0.25, "work_to_part_by_PET_MAD_J_per_m2": 0.11, "given_back_as_sides_relax_J_per_m2": {"film": 0.01, "ceramic": 0.0}, "contact_angle_degrees": 151, "metal_surface_energy_J_per_m2": 1.88, "ceramic_surface_energy_mean_of_both_faces_J_per_m2": 0.71, "first_layer_above_highest_ceramic_atom_angstrom": 3.27, "first_layer_to_nearest_ceramic_atom": {"Be–K": {"least_angstrom": 3.43, "mean_angstrom": 3.73, "film_atoms": 15, "film_atoms_near_the_least": 9, "near_means_within_angstrom": 0.35}, "Be–F": {"least_angstrom": 3.25, "mean_angstrom": 3.64, "film_atoms": 15, "film_atoms_near_the_least": 6, "near_means_within_angstrom": 0.35}, "Be–Mg": {"least_angstrom": 5.21, "mean_angstrom": 5.48, "film_atoms": 15, "film_atoms_near_the_least": 10, "near_means_within_angstrom": 0.35}}, "in_the_top_angstrom_of_a_cell_of_the_bare_face": "1 F and 1 K", "area_angstrom2": 62.8, "film_principal_strains": [-0.0083, -0.0457], "angle_as_laid_between_film_shortest_in_plane_bond_and_face_shortest_repeat_degrees": 14.0, "k_mesh": [3, 3, 1], "electron_barrier_with_HSE06_edges_eV": 6.47, "ceramic_HSE06_gap_on_its_mesh_eV": 9.71, "barrier_range_over_the_middle_atoms_eV": 0.13, "barrier_definition": "The bulk's HSE06 conduction edge, lined up on the electrostatic potential at the slab's middle atoms, less the slab's r²SCAN+rVV10 Fermi level. The range is the span of those atoms' line-ups. That span is between single sites of a thin, relaxed slab, and isn't the mean's error. In 173 test designs the innermost atoms alone moved the mean by at most about 0.25 eV.", "crystals": ["KMgF₃ is indexed in Pm-3m, with a = 3.962 Å, as DFT relaxed it. It started from the Crystallography Open Database's entry 9006966, which PET-MAD relaxed first."], "structure_relaxed_by_PET_MAD": {"cell_angstrom": [[7.924, 0.0, 0.0], [0.0, 7.924, 0.0], [0.0, 0.0, 29.79]], "elements": ["K", "K", "K", "K", "F", "F", "F", "F", "Mg", "Mg", "Mg", "Mg", "F", "F", "F", "F", "F", "F", "F", "F", "K", "K", "K", "K", "F", "F", "F", "F", "Mg", "Mg", "Mg", "Mg", "F", "F", "F", "F", "F", "F", "F", "F", "K", "K", "K", "K", "F", "F", "F", "F", "Mg", "Mg", "Mg", "Mg", "F", "F", "F", "F", "F", "F", "F", "F", "Be", "Be", "Be", "Be", "Be", "Be", "Be", "Be", "Be", "Be", "Be", "Be", "Be", "Be", "Be", "Be", "Be", "Be", "Be", "Be", "Be", "Be", "Be", "Be", "Be", "Be", "Be", "Be", "Be", "Be", "Be", "Be", "Be", "Be", "Be", "Be", "Be", "Be", "Be", "Be", "Be", "Be", "Be", "Be", "Be", "Be", "Be", "Be", "Be", "Be", "Be", "Be", "Be", "Be", "Be", "Be", "Be", "Be", "Be", "Be"], "positions_angstrom": [[0.005, -0.005, 15.47], [0.003, 3.965, 15.499], [3.964, -0.005, 15.469], [3.963, 3.954, 15.489], [1.987, 5.947, 15.49], [1.981, 1.98, 15.489], [5.955, 5.937, 15.488], [5.938, 1.977, 15.488], [1.985, 5.941, 13.534], [1.982, 1.982, 13.533], [5.947, 5.94, 13.533], [5.945, 1.981, 13.533], [0.004, 5.942, 13.485], [0.001, 1.981, 13.489], [3.965, 5.94, 13.491], [3.962, 1.978, 13.486], [1.983, 7.923, 13.488], [1.983, 3.961, 13.493], [5.945, 7.922, 13.488], [5.945, 3.96, 13.488], [0.002, -0.002, 11.537], [0.002, 3.96, 11.538], [3.964, -0.003, 11.537], [3.964, 3.959, 11.538], [1.984, 5.942, 11.512], [1.98, 1.982, 11.512], [5.942, 5.942, 11.512], [5.944, 1.98, 11.512], [1.981, 5.943, 9.528], [1.981, 1.981, 9.528], [5.943, 5.943, 9.528], [5.943, 1.981, 9.528], [0.0, 5.943, 9.528], [0.0, 1.981, 9.528], [3.962, 5.943, 9.528], [3.962, 1.981, 9.528], [1.981, 0.0, 9.528], [1.981, 3.962, 9.528], [5.943, 0.0, 9.528], [5.943, 3.962, 9.528], [0.0, 0.0, 7.5], [0.0, 3.962, 7.5], [3.962, 0.0, 7.5], [3.962, 3.962, 7.5], [1.981, 5.943, 7.549], [1.981, 1.981, 7.549], [5.943, 5.943, 7.549], [5.943, 1.981, 7.549], [1.981, 5.943, 5.614], [1.981, 1.981, 5.614], [5.943, 5.943, 5.614], [5.943, 1.981, 5.614], [0.0, 5.943, 5.5], [0.0, 1.981, 5.5], [3.962, 5.943, 5.5], [3.962, 1.981, 5.5], [1.981, 7.924, 5.5], [1.981, 3.962, 5.5], [5.943, 7.924, 5.5], [5.943, 3.962, 5.5], [5.163, 7.036, 18.832], [6.752, 8.616, 18.843], [6.222, 10.736, 18.81], [5.692, 12.841, 18.816], [8.861, 8.089, 18.858], [8.336, 10.205, 18.828], [7.805, 12.316, 18.87], [7.28, 6.507, 18.828], [10.976, 7.563, 18.854], [10.454, 9.676, 18.802], [9.919, 11.787, 18.832], [9.387, 5.976, 18.795], [12.561, 9.146, 18.839], [12.033, 11.263, 18.866], [11.507, 13.375, 18.834], [6.073, 6.122, 20.68], [7.657, 7.707, 20.698], [7.13, 9.821, 20.685], [6.599, 11.932, 20.692], [9.769, 7.176, 20.688], [9.245, 9.293, 20.684], [8.713, 11.406, 20.694], [8.188, 13.52, 20.69], [11.884, 6.651, 20.694], [11.355, 8.764, 20.692], [10.826, 10.875, 20.689], [10.298, 12.99, 20.681], [5.544, 8.235, 20.693], [5.017, 10.35, 20.687], [12.413, 12.463, 20.695], [5.163, 7.028, 22.505], [6.748, 8.613, 22.505], [6.22, 10.726, 22.505], [5.692, 12.839, 22.505], [8.861, 8.084, 22.505], [8.333, 10.198, 22.505], [7.805, 12.311, 22.505], [7.277, 6.5, 22.505], [10.974, 7.556, 22.505], [10.446, 9.669, 22.505], [9.918, 11.782, 22.505], [9.39, 5.971, 22.505], [12.559, 9.141, 22.505], [12.031, 11.254, 22.505], [11.503, 13.367, 22.505], [6.044, 6.147, 24.29], [7.629, 7.732, 24.29], [7.1, 9.845, 24.29], [6.572, 11.958, 24.29], [9.742, 7.204, 24.29], [9.214, 9.317, 24.29], [8.685, 11.43, 24.29], [8.157, 13.543, 24.29], [11.855, 6.676, 24.29], [11.327, 8.789, 24.29], [10.798, 10.902, 24.29], [10.27, 13.015, 24.29], [5.516, 8.26, 24.29], [4.987, 10.374, 24.29], [12.383, 12.487, 24.29]]}, "structure_relaxed_by_DFT": {"cell_angstrom": [[7.924, 0.0, 0.0], [0.0, 7.924, 0.0], [0.0, 0.0, 29.79]], "elements": ["K", "K", "K", "K", "F", "F", "F", "F", "Mg", "Mg", "Mg", "Mg", "F", "F", "F", "F", "F", "F", "F", "F", "K", "K", "K", "K", "F", "F", "F", "F", "Mg", "Mg", "Mg", "Mg", "F", "F", "F", "F", "F", "F", "F", "F", "K", "K", "K", "K", "F", "F", "F", "F", "Mg", "Mg", "Mg", "Mg", "F", "F", "F", "F", "F", "F", "F", "F", "Be", "Be", "Be", "Be", "Be", "Be", "Be", "Be", "Be", "Be", "Be", "Be", "Be", "Be", "Be", "Be", "Be", "Be", "Be", "Be", "Be", "Be", "Be", "Be", "Be", "Be", "Be", "Be", "Be", "Be", "Be", "Be", "Be", "Be", "Be", "Be", "Be", "Be", "Be", "Be", "Be", "Be", "Be", "Be", "Be", "Be", "Be", "Be", "Be", "Be", "Be", "Be", "Be", "Be", "Be", "Be", "Be", "Be", "Be", "Be"], "positions_angstrom": [[-0.001, 0.001, 15.382], [-0.001, 3.963, 15.384], [3.963, -0.001, 15.382], [3.963, 3.961, 15.384], [1.975, 5.943, 15.48], [1.986, 1.979, 15.479], [5.942, 5.941, 15.475], [5.945, 1.985, 15.476], [1.98, 5.943, 13.507], [1.982, 1.981, 13.507], [5.943, 5.943, 13.505], [5.944, 1.982, 13.505], [-0.001, 5.943, 13.476], [0.001, 1.981, 13.478], [3.961, 5.943, 13.478], [3.963, 1.981, 13.476], [1.981, 7.924, 13.478], [1.981, 3.962, 13.479], [5.943, 7.925, 13.477], [5.943, 3.962, 13.474], [0.0, 0.0, 11.502], [0.0, 3.962, 11.502], [3.962, -0.0, 11.502], [3.962, 3.962, 11.502], [1.981, 5.943, 11.51], [1.981, 1.981, 11.51], [5.942, 5.944, 11.509], [5.944, 1.981, 11.509], [1.981, 5.943, 9.528], [1.981, 1.981, 9.528], [5.943, 5.943, 9.528], [5.943, 1.981, 9.528], [0.0, 5.943, 9.528], [0.0, 1.981, 9.528], [3.962, 5.943, 9.528], [3.962, 1.981, 9.528], [1.981, 0.0, 9.528], [1.981, 3.962, 9.528], [5.943, 0.0, 9.528], [5.943, 3.962, 9.528], [0.0, 0.0, 7.5], [0.0, 3.962, 7.5], [3.962, 0.0, 7.5], [3.962, 3.962, 7.5], [1.981, 5.943, 7.549], [1.981, 1.981, 7.549], [5.943, 5.943, 7.549], [5.943, 1.981, 7.549], [1.981, 5.943, 5.614], [1.981, 1.981, 5.614], [5.943, 5.943, 5.614], [5.943, 1.981, 5.614], [0.0, 5.943, 5.5], [0.0, 1.981, 5.5], [3.962, 5.943, 5.5], [3.962, 1.981, 5.5], [1.981, 7.924, 5.5], [1.981, 3.962, 5.5], [5.943, 7.924, 5.5], [5.943, 3.962, 5.5], [5.159, 7.035, 18.751], [6.748, 8.614, 18.762], [6.219, 10.732, 18.716], [5.69, 12.84, 18.729], [8.857, 8.086, 18.772], [8.331, 10.205, 18.755], [7.804, 12.314, 18.783], [7.28, 6.506, 18.75], [10.975, 7.562, 18.772], [10.447, 9.672, 18.7], [9.915, 11.786, 18.758], [9.388, 5.976, 18.692], [12.556, 9.145, 18.756], [12.03, 11.261, 18.779], [11.505, 13.372, 18.762], [6.084, 6.11, 20.6], [7.667, 7.698, 20.619], [7.141, 9.809, 20.609], [6.611, 11.921, 20.613], [9.78, 7.166, 20.609], [9.255, 9.281, 20.604], [8.723, 11.395, 20.619], [8.199, 13.509, 20.611], [11.894, 6.642, 20.617], [11.366, 8.753, 20.615], [10.837, 10.865, 20.609], [10.31, 12.978, 20.606], [5.553, 8.224, 20.615], [5.028, 10.339, 20.609], [12.422, 12.452, 20.616], [5.161, 7.034, 22.437], [6.746, 8.619, 22.437], [6.217, 10.732, 22.437], [5.689, 12.845, 22.437], [8.859, 8.091, 22.437], [8.33, 10.204, 22.437], [7.802, 12.317, 22.437], [7.274, 6.506, 22.437], [10.972, 7.562, 22.437], [10.444, 9.676, 22.437], [9.915, 11.789, 22.437], [9.387, 5.978, 22.437], [12.557, 9.147, 22.437], [12.028, 11.26, 22.437], [11.5, 13.374, 22.437], [6.041, 6.154, 24.222], [7.626, 7.738, 24.222], [7.098, 9.852, 24.222], [6.569, 11.965, 24.222], [9.739, 7.21, 24.222], [9.211, 9.323, 24.222], [8.682, 11.436, 24.222], [8.154, 13.55, 24.222], [11.852, 6.682, 24.222], [11.324, 8.795, 24.222], [10.796, 10.908, 24.222], [10.267, 13.021, 24.222], [5.513, 8.267, 24.222], [4.984, 10.38, 24.222], [12.38, 12.493, 24.222]]}, "notes_on_the_results": {"warnings": ["To fit the cell, the film's area is reduced by over 5%. The metal's surface energy is that strained film's. The comparison with measurements used unstrained ones, so it doesn't test this one.", "The work to part, the contact angle and any cap on the work of adhesion are the strained film's too. A thick film or a drop would shed the strain, and its values would need a less strained cell."]}, "run_times": ["search of a film's placings with PET-MAD (120 atoms): 71 s on 16 vCPUs (AMD EPYC).", "r²SCAN+rVV10 relaxation of a slab, 5 runs (60 to 120 atoms): 27 to 112 s each on 16 vCPUs (AMD EPYC, Intel Xeon).", "r²SCAN+rVV10 relaxation of a joined cell (120 atoms): 240 s on 16 vCPUs (Intel Xeon).", "r²SCAN+rVV10 relaxation of a bare slab, 2 runs (60 atoms): 66 to 107 s each on 16 vCPUs (Intel Xeon).", "r²SCAN+rVV10 relaxation of a bare film in the DFT code, 2 runs (60 atoms): 53 to 62 s each on 16 vCPUs (Intel Xeon).", "r²SCAN+rVV10 single point of a crystal (5 atoms): 4 s on 16 vCPUs (AMD EPYC).", "HSE06 single point of a crystal (5 atoms): 10 s on 16 vCPUs (AMD EPYC).", "r²SCAN+rVV10 single point of a joined cell (120 atoms): 33 s on 16 vCPUs (AMD EPYC).", "r²SCAN+rVV10 relaxation of a metal's crystal and slab, 4 runs (2 atoms): 10 to 24 s each on 16 vCPUs (AMD EPYC, Intel Xeon)."]}